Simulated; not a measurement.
{"step": "SiH2F2* → SiHF2* + H*", "face": "NiSi(010)", "about": "Part of a network of reactions for the thermal atomic layer deposition of NiSi on itself. The slab was cut from the crystal at rev-vdW-DF2's lattice (a = 5.156, b = 3.364, c = 5.600 Å), and is 6.7 Å thick, with its lowest 40% of atoms held and Ni and Si outermost. In rev-vdW-DF2 its surface energy is 16% above that of the lowest face that was tried, (111), at chemical potentials midway between those of the film's equilibria with its two neighbouring solids. In rev-vdW-DF2's tests of this slab with Cl, CO and an adatom, a finer k-mesh than the energies' moved an energy of adsorption by up to 0.01 eV (0.9%), a wider cell (where the site was the same) by 0.05 eV (3.9%), and more held layers by 0.03 eV (2.3%), where the percentages are of those energies' mean size. Large adsorbates in the wide cell also shift the top atoms sideways, by up to 0.5 Å, which those tests don't cover. ", "method": "Plane-wave PAW DFT in our DFT code. rev-vdW-DF2 made the structures and vibrations, from starts that learned potentials proposed, and r²SCAN+rVV10, optB88-vdW and RPBE are single points on those structures. optB88-vdW is close kin to rev-vdW-DF2, so their agreement shows little, and RPBE has no dispersion, so it binds large fragments too weakly. A star marks what is adsorbed. Each fragment is alone in its cell on a clean face, where a film that grows is crowded and rough. Energies are electronic, with no zero-point energy unless they say so. The slab is Ni40Si40, with its lowest 32 atoms held, in a cell of 1.16 nm² by 22.5 Å, with a dipole correction. Its k-mesh is 2×2 shifted for structures and 3×3 shifted for energies, which are extrapolated from a Gaussian smearing of 0.2 eV. Each energy had a search for lower electronic states. rev-vdW-DF2's also tested for a magnet, and the other methods have spin only where it found one. Wavenumbers are with the slab held still, so by the reduced mass the stretch of a bond to one of its atoms is too low, by up to about half where that atom is much the lighter. Reactants and products are each at their lowest found, and apart, from runs that aren't among those timed here. For a metal complex that any cycle doses, a whole silane, H2, O2, O3 and N2O, that is only among the forms in which it lands from the gas. Free molecules and solids were relaxed in rev-vdW-DF2 too, in cells and meshes of their own, and each method has one cutoff for them and the slab. Atoms count as bonded within 1.22 times the sum of their covalent radii plus 0.1 Å, and hollows of different stacking aren't told apart.", "search": "The learned potential PET-MAD began 18 scans and 40 guesses with the bonds half made, and refined the lowest, which it also tried at 24 other places. Another learned potential climbed from 32 copies of the lowest tops. DFT tried 3 of the lowest paths, and a lower one may exist. Moves between sites and conformers are taken to be faster than the step. One calculator jumped between all these structures, which is the likely cause of any warning on its trajectory's energy.", "known_errors": ["Against 15 barriers of small molecules on Ru, Rh, Ir and NiAl, derived from measurements (three are those of functionals that match molecular beams, one of them RPBE), the mean absolute error was 0.41 eV (46% of the mean size) in rev-vdW-DF2, 0.50 (55%) in r²SCAN+rVV10, 0.35 (39%) in optB88-vdW and 0.16 (18%) in RPBE. On average rev-vdW-DF2 put the 7 from the gas 0.56 eV (77%) too low, the 5 splittings on the surface 0.29 eV (31%) too low and the 3 recombinations 0.28 eV (22%) too high. In rev-vdW-DF2, 29 differences between them of over 0.2 eV (0.87 on average) were 58% off, and 86% had the right sign. So rev-vdW-DF2 missed our pass mark (0.2 eV and 25%, with differences under 50% off and 85% right in sign). RPBE met it. Trends between faces are barely tested. No measured case had a halogen, a precursor or a large ligand, or was on Mo or a silicide.", "A random 162 steps were searched again on PET-MAD alone, about three times as hard and from another seed. In rev-vdW-DF2 its top was over 0.1 eV lower (about 14% of a typical barrier) in 24, and that much higher in 11. Only 10 of the lower ones were converged saddles that lead to the products, and those were at most 0.5 eV lower.", "As a test of the program alone, VASP made r²SCAN+rVV10 single points on the same structures for 1099 steps of smaller fragments without spin. Its barriers differed from our DFT code's by a mean 0.004 eV (0.6% of their mean size), and by at most 0.03."], "outcome": "The top is a saddle that was converged on DFT's forces, with a negative curvature along its mode. DFT relaxations from its two sides gave the structures before and after it. Those could stop at 0.05 eV/Å, so either may be a shelf and no true minimum.", "top_above_the_reactants_eV": {"rev-vdW-DF2": 0.15, "r²SCAN+rVV10": 0.21, "optB88-vdW": 0.16, "RPBE": 0.18, "range": "0.06 eV, 34% of their mean size (0.06 eV without RPBE)"}, "top_above_the_free_molecule_eV": {"rev-vdW-DF2": -0.67, "r²SCAN+rVV10": -0.85, "optB88-vdW": -0.56, "RPBE": -0.03, "range": "0.82 eV, 155% of their mean size (0.29 eV without RPBE)", "signs": "too near zero to tell"}, "reaction_energy_eV": {"rev-vdW-DF2": -0.48, "r²SCAN+rVV10": -0.58, "optB88-vdW": -0.51, "RPBE": -0.46, "range": "0.12 eV, 24% of their mean size (0.10 eV without RPBE)", "signs": "agree"}, "rates": {"about": "By transition-state theory, at kT/h over the highest in free energy of the top and the two sides, with no tunnelling, diffusion or count of equivalent paths. Where two fragments meet, a constant is per site, and is to be multiplied by both coverages. The adsorbate's atoms vibrate harmonically on a rigid slab, with imaginary modes and those under 50 cm⁻¹ raised to that, which understates the entropy of what is loosely bound.", "°C": [200, 300, 400], "forward": {"rev-vdW-DF2_zero_point_change_to_the_top_eV": -0.06, "rev-vdW-DF2_prefactor_over_the_top_at_300_°C_per_s": "1.0e+13", "log10_rate_constant_per_s": {"rev-vdW-DF2": [12.0, 12.2, 12.4], "r²SCAN+rVV10": [11.4, 11.7, 12.0], "optB88-vdW": [11.9, 12.2, 12.4], "RPBE": [11.7, 12.0, 12.2], "range": [0.6, 0.5, 0.4], "range_without_RPBE": [0.6, 0.5, 0.4]}}, "backward": {"rev-vdW-DF2_zero_point_change_to_the_top_eV": -0.05, "rev-vdW-DF2_prefactor_over_the_top_at_300_°C_per_s": "7.2e+12", "log10_rate_constant_per_s": {"rev-vdW-DF2": [6.6, 7.8, 8.6], "r²SCAN+rVV10": [5.0, 6.4, 7.4], "optB88-vdW": [6.3, 7.4, 8.3], "RPBE": [6.5, 7.6, 8.4], "range": [1.6, 1.4, 1.2], "range_without_RPBE": [1.6, 1.4, 1.2]}}, "from_the_gas": {"about": "Of an ideal gas that is trapped at every collision, and then either leaves or takes this step, on 15 sites a nm².", "collisions_per_site_and_s_at_10_Pa": [9800.0, 8900.0, 8200.0], "log10_chance_per_collision": {"rev-vdW-DF2": [0.0, 0.0, 0.0], "r²SCAN+rVV10": [0.0, 0.0, 0.0], "optB88-vdW": [0.0, 0.0, -0.1], "RPBE": [-3.2, -3.2, -3.2], "range": [3.2, 3.2, 3.2], "range_without_RPBE": [0.0, 0.0, 0.1]}}}, "in_rev-vdW-DF2": {"apart": {"SiH2F2*": "Si to 2 Ni; H to 1 Ni (×2)", "SiHF2*": "Si to 1 Ni and 1 Si; H to 1 Ni", "H*": "H to 1 Si"}, "along_the_path": {"before": {"eV_against_the_top_on_the_structures_mesh": -0.15, "parting_Si2–H3_Å": 1.69, "bonded": "Si to 2 Ni; H to 1 Ni (×2)"}, "top": {"eV_against_the_top_on_the_structures_mesh": 0.0, "parting_Si2–H3_Å": 2.26, "bonded": "Si to 2 Ni; H to 1 Ni (×2)"}, "after": {"eV_against_the_top_on_the_structures_mesh": -0.07, "parting_Si2–H3_Å": 2.75, "bonded": "Si to 2 Ni; H to 2 Ni; H to 1 Ni"}}, "at_the_top": {"bonds_to_the_slab_Å": {"Si2–Ni(s)": [2.2, 2.35], "H3–Ni(s)": [1.54], "H4–Ni(s)": [1.65]}, "own_bonds_Å": {"F1–Si2": 1.6, "Si2–H4": 1.64, "Si2–F5": 1.61}, "bader_charge_e": -0.09, "bader_charges_e": {"F1": -0.85, "Si2": 2.34, "H3": -0.19, "H4": -0.53, "F5": -0.86}, "work_function_eV": {"clean": 5.01, "with_it": 5.32}, "d_band_centre_of_the_bonded_atoms_when_clean_eV": -1.77, "largest_move_of_a_slab_atom_Å": 0.27, "wavenumbers_cm-1": "448i 51 100 112 172 191 314 356 473 591 814 868 1275 1474 1681", "structure_Å": "F1 0.00 0.00 3.13; Si2 -1.12 0.14 1.99; H3 -0.40 2.16 1.27; H4 -1.53 -1.44 1.78; F5 -2.42 0.67 2.77; Ni(s) -1.20 -1.35 0.17; Ni(s) -0.64 1.18 0.11"}}, "run_times": ["a search for a fragment's poses with the learned potential PET-MAD (85 atoms): 1,268 s on 16 vCPUs (Intel Xeon).", "a search for a step's saddles with the learned potential PET-MAD (85 atoms): 1,341 s on 16 vCPUs (AMD EPYC).", "rev-vdW-DF2 search for a saddle and its ends in our DFT code, with the learned potential PET-MAD choosing the steps (85 atoms): 2,257 s on 16 vCPUs (Intel Xeon).", "rev-vdW-DF2 relaxation of a slab in our DFT code (80 atoms): 40 s on 16 vCPUs (Intel Xeon).", "rev-vdW-DF2 single point on a slab in our DFT code, with a search for lower electronic states, 3 runs (80 to 85 atoms): 25 to 432 s each on 16 vCPUs (AMD EPYC, Intel Xeon).", "r²SCAN+rVV10 single point on a slab in our DFT code, with a search for lower electronic states, 2 runs (80 to 85 atoms): 128 to 243 s each on 16 vCPUs (AMD EPYC, Intel Xeon).", "optB88-vdW single point on a slab in our DFT code, with a search for lower electronic states, 2 runs (80 to 85 atoms): 48 to 75 s each on 16 vCPUs (AMD EPYC, Intel Xeon).", "RPBE single point on a slab in our DFT code, with a search for lower electronic states, 2 runs (80 to 85 atoms): 28 to 33 s each on 16 vCPUs (AMD EPYC).", "searches for saddles and their ends with a learned potential, and not DFT (85 atoms): 21 s on one shared H100.", "rev-vdW-DF2 force constants of an adsorbate by finite differences in our DFT code (85 atoms): 454 s on 16 vCPUs (AMD EPYC)."]}